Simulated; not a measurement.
{"formula": "Ta2Mn3Fe", "space_group": "P6_3/mmc", "property": "a calculation that gave no result", "of": {"calculation": "magnetocrystalline anisotropy", "settings": {"functional": "r2SCAN", "self-consistent": false}}, "method": {"name": "magnetocrystalline anisotropy, for the crystal as relaxed in r²SCAN", "program": "dft"}, "notes": ["The remaining notes are on the crystal's structure and ground state.", "r²SCAN puts the magnetic metals Cr, Fe and Co too low in energy beside many of their compounds, so one that has been made can seem unstable, most of all where that element is among its competing phases.", "A non-collinear magnetic order, of which none was calculated, may be lower.", "r²SCAN can give a metal moments that are too large, or that the real one lacks, and can choose the wrong order."], "caution": "The crystal's structure or ground state is in some doubt; see the notes after the results.", "structure": {"cell": {"a": 4.877, "c": 7.911}, "sites": [["Ta", "4f", "1/3", "2/3", 0.0657], ["Mn", "6h", 0.8305, 0.661, 0.25], ["Fe", "2a", 0, 0, 0]], "relaxed_in": "r²SCAN", "starting_structure": "a guess, made by putting other elements into another crystal's structure, and relaxing or resizing it with learned potentials"}, "ground_state": {"method": "r²SCAN", "program": "dft", "energy_above_hull_meV_per_atom": 13, "magnetic_order": "antiferromagnetic"}, "notes_on_the_results": {"notes": ["The anisotropy is not settled, since the spins' response to spin–orbit coupling comes out unstable. An unstable response may be the method's fault, or the calculated collinear order may be no minimum.", "The remaining notes are on the crystal's structure and ground state.", "In its magnetic order, a distortion strains the crystal by up to 1.1% and shifts atoms by up to 0.04 Å, which is averaged out in the structure that is given."]}, "run_times": {"this_calculation": ["r²SCAN single point with force-theorem magnetic anisotropy, stopped by an error, 3 runs (24 atoms, 128 k-points, spin-polarised): 93 s to 4.2 min each on 16 vCPUs (AMD EPYC), summing to 7.5 min."]}}